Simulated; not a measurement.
{"material": "amorphous W₇₆P₂₄", "nominal_atomic_percent": {"P": 24.0, "W": 76.0}, "how_its_cells_were_made": "The learned potential PET-MAD-S 1.6 cooled 6 melts of about 100 atoms (starting temperature 2900 to 3300 K) at 32 to 37 K/ps, with its pressure corrected to DFT's, to 45% of their starting temperature, and then to 300 K in a few ps. VASP, in r²SCAN at one k-point, without spin, then relaxed each glass's atoms and volume at 0 K. So fast a quench leaves more disorder than a real glass has, and the composition may really crystallise or unmix.", "cell": "Number 4 of 6. One cell's values scatter about the glass's.", "atoms_in_the_cell": {"P": 24, "W": 76}, "structure": {"method": "A learned potential's quench, relaxed in r²SCAN by VASP.", "cubic_cell_side_angstrom": 11.555, "positions_angstrom": {"P": [[9.86, 5.26, 1.73], [8.0, 3.95, 8.09], [4.05, 7.57, 2.6], [3.87, 2.21, 3.0], [4.97, 9.4, 6.14], [8.36, 10.42, 8.12], [2.12, 2.57, 8.79], [4.21, 4.94, 7.34], [6.41, 5.57, 5.34], [7.62, 10.94, 1.24], [10.72, 7.26, 10.51], [1.04, 9.21, 6.5], [11.43, 4.21, 9.74], [5.65, 4.41, 1.89], [4.59, 11.17, 8.95], [0.96, 5.39, 0.91], [1.5, 6.95, 8.68], [0.3, 8.55, 1.49], [10.54, 5.05, 6.12], [2.14, 5.68, 5.12], [7.84, 6.77, 7.91], [0.89, 3.01, 4.74], [10.58, 10.82, 10.16], [6.2, 3.62, 10.72]], "W": [[8.83, 7.05, 0.49], [0.12, 7.07, 5.27], [3.14, 1.07, 10.44], [3.42, 11.53, 1.45], [10.15, 0.83, 0.6], [8.33, 4.0, 5.61], [9.72, 9.66, 1.2], [1.8, 11.31, 8.55], [8.52, 2.92, 2.79], [4.45, 2.55, 0.66], [8.83, 11.18, 5.87], [7.87, 4.57, 0.52], [8.8, 8.36, 9.37], [10.93, 3.54, 0.55], [5.99, 0.82, 2.53], [7.91, 5.63, 3.21], [9.12, 2.48, 10.09], [4.26, 3.75, 9.45], [9.22, 5.29, 9.78], [3.58, 5.45, 0.95], [1.02, 10.71, 11.43], [10.11, 2.03, 5.43], [6.2, 6.73, 1.52], [0.27, 10.97, 2.43], [5.83, 3.06, 6.92], [2.82, 10.87, 6.09], [10.52, 0.34, 8.0], [5.81, 7.72, 4.36], [8.14, 1.55, 7.7], [5.75, 9.05, 9.14], [5.5, 9.56, 1.89], [8.25, 11.28, 10.32], [10.42, 3.37, 7.8], [1.03, 1.78, 6.83], [9.84, 9.41, 4.24], [4.0, 10.19, 3.87], [6.09, 1.55, 9.48], [3.04, 8.7, 7.84], [2.62, 9.08, 1.51], [10.28, 9.08, 6.92], [2.08, 0.94, 3.89], [7.91, 8.44, 2.81], [10.65, 6.56, 7.96], [4.71, 1.1, 5.0], [5.88, 3.47, 4.17], [4.16, 5.45, 3.72], [6.66, 10.44, 4.41], [3.13, 7.85, 5.31], [0.32, 9.05, 9.07], [4.57, 7.83, 11.47], [3.71, 6.49, 9.38], [1.43, 1.67, 0.97], [10.75, 4.53, 3.81], [0.23, 1.67, 10.02], [5.28, 7.16, 7.21], [1.75, 4.68, 7.81], [5.56, 11.29, 11.3], [7.18, 8.94, 11.44], [3.87, 1.49, 7.6], [7.39, 1.54, 4.98], [7.44, 1.83, 0.53], [1.4, 9.27, 3.96], [3.17, 3.5, 5.52], [11.49, 11.33, 5.22], [2.04, 3.91, 10.9], [6.59, 6.44, 10.13], [3.17, 9.7, 10.3], [1.58, 7.34, 11.18], [9.01, 0.26, 3.08], [7.4, 8.85, 6.55], [10.43, 7.24, 2.98], [1.98, 3.75, 2.54], [1.64, 6.65, 2.8], [6.08, 11.43, 7.04], [11.16, 1.93, 2.95], [8.82, 6.84, 5.53]]}}, "density": {"method": "The volume that VASP's r²SCAN gave after the learned potential's quench.", "known_error": "Against 31 measured amorphous metals it was 3% high on average, and its root-mean-square error in a change was 9%.", "g_per_cm3": 15.8}, "resistivity": {"method": "Calculated by the Kubo–Greenwood formula, in r²SCAN without spin, by our plane-wave PAW DFT code, at 500 eV on a shifted 3×3×3 mesh. The formula's delta function is broadened to a half-width of 0.1 eV at 1/e of its height. The conductivity is averaged over the axes. The structure is VASP's relaxed one, with no thermal motion, so the temperature enters only by the Fermi function. Spin–orbit coupling, localisation beyond the cell, and a real sample's impurities, voids and surfaces are left out.", "known_error": "It narrowly missed our bar on 93 measured amorphous metals with under 40% of Mn, Fe and Co. It was about 10% low on average, and the root-mean-square error of the logarithm was 26% (32% among films), against 53% for one constant. By a split made afterwards, the 71 that are based on transition metals give 21% against 28%, with 83% of clearly different pairs in the right order, where our bar is 85%. All ten that measure over 300 µΩ cm came out at 0.4 to 0.7 of that. Only one of the 93 held nitrogen, and none was a boride or phosphide of an early transition metal.", "cautions": ["Some of these results are doubtful; see the notes after them."], "at_300_k_microohm_cm": 173.0, "at_other_broadenings_microohm_cm": {"0.05 eV": 179.0, "0.2 eV": 165.0, "0.4 eV": 160.0}, "notes_on_the_results": {"cautions": ["In this cell, the program found no broadening at which the conductivity is level at 300 K.", "Among the checked alloys that were calculated at 100 to 200 µΩ cm, one constant did as well as this method (22%), so a small difference from another such alloy may not be real."]}}, "density_of_states": {"method": "Our sums over the same levels, in r²SCAN without spin, by our plane-wave PAW DFT code, each broadened by exp(−x²/s²) with s = 0.15 eV, and counting both spins.", "known_error": "It wasn't checked against measurements. A measured Sommerfeld coefficient is larger than the bare one, by the electrons' coupling to vibrations and spins.", "at_the_fermi_level_per_ev_and_atom": 0.56}, "run_times": ["r²SCAN ground state and Kubo–Greenwood sums in our DFT code (100 atoms): 230 s on 16 vCPUs (AMD EPYC)."]}